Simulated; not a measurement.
{"formula": "SrAgGa6", "space_group": "P4/mmm", "property": "optical response and colour of a metal", "method": {"name": "r²SCAN", "program": "dft", "known_error": "In our tests on 21 metals, its reflectance near 633 nm missed the measured one by 4 percentage points in the median, but by 19 to 28 in copper, TiN and AuAl₂, and in an earlier test by 38 in VN."}, "notes": ["The spectrum is that of independent particles, without local fields or spin–orbit coupling. The free electrons' damping isn't calculated, but taken as 0.1 eV. The transitions between bands are smeared by 0.1 eV, and their lifetimes, which would smooth peaks and dips, are left out.", "A reflectance is a flat surface's at normal incidence, and the colour is that of its mirror reflection in daylight. They and ε are means over polarisations. The film is free-standing and has that mean ε, and the sunlight is AM1.5G. The sphere is far smaller than the wavelength, and a value for a range is a mean over photon energy. The dip is the lowest clear local minimum from 390 to 750 nm, and its place is only rough.", "The lowest plasmon is taken as the first energy at which ε₁ rises through zero with an ε₂ under 2, or under 5 if that zero is sharp. The strongest peak of energy loss can lie far higher. Over 8 eV ε₁ often grazes zero, so the plasmon can be many eV wide, and another zero could have counted. Its energy hasn't been tested against measurement."], "structure": {"cell": {"a": 4.548, "c": 7.84}, "sites": [["Sr", "1a", 0, 0, 0], ["Ag", "1b", 0, 0, 0.5], ["Ga", "2h", 0.5, 0.5, 0.1591], ["Ga", "4i", 0, 0.5, 0.3268]], "relaxed_in": "r²SCAN", "starting_structure": "a calculated one from the Open Quantum Materials Database"}, "values": {"unscreened_plasma_energy_of_free_electrons_eV": 5.34, "least_unscreened_plasma_energy_over_polarisations_eV": 3.6, "polarisation_of_plasmon_and_onset": "across c", "lowest_plasmon_eV": 13.43, "interband_onset_eV": null, "reflectance_percent": {"450 nm": 60, "550 nm": 61, "633 nm": 58, "650 nm": 58}, "permittivity_at_633_nm": {"ε1": -4.5, "ε2": 21}, "dip_in_reflectance": {"wavelength_nm": 630, "reflectance_percent": 58}, "interband_ε2": {"0.5 eV": 71, "0.75 eV": 40, "1 eV": 32, "1.25 eV": 30, "1.5 eV": 23, "2 eV": 21, "3 eV": 19, "5 eV": 4.8}, "plasmonic_quality_−ε1/ε2_at_633_nm": 0.22, "colour_CIELAB": {"L*": 82, "a*": -2, "b*": 0, "C*": 2}, "sunlight_absorbed_by_an_opaque_piece_percent": 33, "daylight_through_a_10_nm_film_percent": 22, "width_of_hyperbolic_range_eV": 0.0, "absorption_of_a_small_sphere_in_water_um2_per_um3": {"400 to 700 nm": 12, "700 to 1350 nm": 4.3}, "mean_interband_ε2_from_800_to_2500_nm": 36}, "ground_state": {"method": "r²SCAN", "program": "dft", "energy_above_hull_meV_per_atom": 9, "magnetic_order": "none"}, "notes_on_the_results": {"notes": ["The free electrons' plasma energy is 5.34 eV (6.0 across c and 3.6 along c). The plasmon is given for light polarised across c, where the crystal conducts best. With the transitions between bands, the lowest plasmon lies at 13.43 eV, where that polarisation's ε₁ rises through zero and ε₂, with the free electrons' part, is 0.32.", "For light polarised across c, the ε₂ of the transitions between bands is already over 1 at 0.3 eV, the lowest energy that is looked at, so no onset is given. A clear window, in which it stays under 1 just above the plasmon, is looked for only where the plasmon lies under 5 eV.", "At 633 nm, by axis, ε is −9.2 + 23i across c and 5.0 + 16i along c. Depending on the polarisation, it reflects 64% across c and 46% along c, a contrast of 19 points by the unrounded values.", "The absorption of a small sphere of it in water has no strong, clear peak between 0.5 and 5 eV, but rises to 97 μm² per μm³ by 5 eV. The sphere's plasmon needs ε₁ near −3.5 and a small ε₂.", "From 1.67 eV to 2.92 eV, ε₁ is negative for one polarisation and positive for another, and that is the widest of several such stretches. But to count as hyperbolic it has to be larger in size than ε₂ in both, and no such range is 0.05 eV wide. Within that stretch it comes nearest at 2.23 eV, where ε is −13 + 21i across c and 11 + 18i along c."]}, "run_times": {"this_property": ["r²SCAN single point with independent-particle optics (8 atoms, 384 k-points, 52 empty bands, k·p interpolation between the k-points): 12 min on 4 vCPUs (AMD EPYC)."]}}